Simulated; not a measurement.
{"formula": "Ho2Ni2Pb", "space_group": "Cmmm", "property": "surface energy and work function", "of": {"face": "(0 0 1)", "terminations": ["2 Ho, with Ni2Pb at 1.82 Å beneath it as cut", "Ni2Pb, with 2 Ho at 1.82 Å beneath it as cut"]}, "method": {"name": "r²SCAN on a slab", "program": "our DFT code", "known_error": "In our r²SCAN tests, work functions were 0.2 eV too low on average and up to 0.7 (37 faces of 16 crystals), and five elements' mean surface energies within 21% of measurement; compounds' are untested."}, "notes": ["The slab has no spin, so any moment that Ni would take up at the face is left out.", "The surface stress is rough: in our test on one face of a metal, it went from 0.8 to 1.9 N/m with the mesh and the thickness.", "The cut breaks 21.6 Ho–Ni (2.82 to 2.88 Å), 14.4 Ho–Pb (3.34 Å), 7.2 Ho–Ho (3.64 Å) and 3.6 Pb–Pb (3.64 Å) bonds per nm², for the two new faces together.", "The slab's two sides differ, so its energy and stress are their means, and any pair of numbers is in the order of the terminations.", "The slab is bare and stoichiometric. A learned potential (PET-OMat) chose its cut and starting positions, from which r²SCAN relaxed it, with its middle held. A reconstruction may have been missed, and no other thickness was tried.", "The values leave out spin–orbit coupling.", "The remaining notes are on the crystal's structure and ground state.", "Ho is calculated as trivalent, with its 4f electrons held in the core, so their moment and levels are left out. Its PAW file is pslibrary's, regenerated with an added f projector that was set by agreement with VASP.", "The ground state's values with spin–orbit coupling are our DFT code's without it, plus the changes that VASP finds in r²SCAN, since our DFT code can't add it with our PAW files that hold 4f electrons in the core."], "caution": "The crystal's structure or ground state is in some doubt; see the notes after the results.", "structure": {"cell": {"a": 3.942, "b": 14.102, "c": 3.645}, "sites": [["Ho", "4i", 0, 0.1405, 0], ["Ni", "4j", 0, 0.2991, 0.5], ["Pb", "2c", 0.5, 0, 0.5]], "relaxed_in": "r²SCAN", "starting_structure": "a calculated one from the Materials Project", "slab": {"atoms": 25, "thickness_A": 18.2, "surface_cell": {"a": 3.94, "b": 7.32, "gamma": 74.4}}}, "values": {"mean_surface_energy_J_per_m2": 1.46, "work_function_eV": [3.13, 4.32], "mean_tensile_surface_stress_averaged_over_directions_N_per_m": 1.0, "outer_atoms_move_out_from_slab_middle_A": [{"Ho": -0.15}, {"Ni": -0.07, "Pb": -0.04}]}, "ground_state": {"method": "r²SCAN", "program": "our DFT code", "energy_above_hull_meV_per_atom": 0, "magnetic_order_without_4f_moments": "none"}, "notes_on_the_results": {"notes": ["Another cut of this face gives 1.45 J/m².", "The remaining notes are on the crystal's structure and ground state.", "Learned potentials relaxed some other structures of this formula and put them higher, and DFT didn't calculate them, so one may still be lower."]}, "run_times": {"this_property": ["The learned potential PET-OMat, first guess at the structure, which DFT may not use (5 atoms): 11 s on 4 vCPUs (AMD EPYC).", "The learned potential PET-OMat, screening and relaxations of candidate slabs, 3 runs (at most 112 atoms): from 41 s (1 face) to 2.4 min (12 faces) on 16 vCPUs (AMD EPYC), summing to 3.7 min.", "Our DFT code, r²SCAN relaxation in a fixed cell, 5 runs (cell with vacuum): from 18 s (10 atoms, 100 k-points, 4 steps) to 72 s (25 atoms, 50 k-points, 5 steps) on 16 vCPUs (AMD EPYC), summing to 3.4 min.", "Our DFT code, r²SCAN single point, 4 runs: from 63 s (5 atoms, 2,016 k-points) to 86 s (10 atoms, 210 k-points, cell with vacuum) on 4 vCPUs (AMD EPYC), summing to 5.0 min.", "Our DFT code, r²SCAN single point, 6 runs: from 22 s (10 atoms, 1,008 k-points) to 1.8 min (25 atoms, 112 k-points, cell with vacuum) on 16 vCPUs (AMD EPYC), summing to 5.1 min.", "Together these used 3.6 vCPU-hours.", "These runs were for 5 cuts of its faces together."]}}